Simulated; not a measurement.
{"formula": "MgHfPt2", "space_group": "P4/mmm", "property": "Bader charges", "method": {"name": "r²SCAN, with Bader's analysis of the density", "program": "our DFT code", "known_error": "In our tests on over 100 crystals, our DFT code's and VASP's mean charges of an element differed by 0.01 e in the median, and by about 0.3 e at most, in perchlorates, where our DFT code's match a calculation with all the electrons."}, "notes": ["A Bader charge is not an oxidation state: in a salt it's usually smaller, and in an alloy it also counts how the atoms share the space.", "Our own script averages the atoms' charges, and gives any maximum of the density on a bond between two like atoms of a non-metal or metalloid to those atoms.", "Electrons between the atoms, as in an electride, count as an atom's unless the density has a maximum there.", "The values leave out spin–orbit coupling."], "caution": "The crystal's structure or ground state is in some doubt; see the notes after the results.", "structure": {"cell": {"a": 3.271, "c": 6.469}, "sites": [["Mg", "1a", 0, 0, 0], ["Hf", "1b", 0, 0, 0.5], ["Pt", "2h", 0.5, 0.5, 0.256]], "relaxed_in": "r²SCAN", "starting_structure": "a calculated one from the Alexandria database"}, "values": {"mean_charges_e": {"Mg": 1.61, "Hf": 1.91, "Pt": -1.76}, "mean_basin_volumes_Å3": {"Mg": 5.6, "Hf": 12.1, "Pt": 25.8}}, "ground_state": {"method": "r²SCAN", "program": "our DFT code", "energy_above_hull_meV_per_atom": 43, "magnetic_order": "none"}, "notes_on_the_results": {"notes": ["The remaining notes are on the crystal's structure and ground state.", "Another structure of this formula, one from the Materials Project in space group Fm-3m, lies 33 meV per atom below the crystal."]}, "run_times": {"this_property": ["Our DFT code, r²SCAN single point with Bader charges (4 atoms, 3,072 k-points): 35 s on 4 vCPUs (Intel Xeon)."]}}